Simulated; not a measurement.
{"formula": "ThPuS2", "space_group": "R-3m", "property": "band gap", "method": {"name": "HSE06, without phonons or spin–orbit coupling", "program": "dft", "known_error": "In our tests HSE06 left no gap in two magnets that are measured to have one of about 1 eV or more."}, "notes": ["The calculation keeps the crystal's symmetry, so it could miss a gap that needs orbitals or charges to order, or atoms to pair.", "The remaining notes are on the crystal's structure and ground state.", "A partly filled 5f shell has several states in r²SCAN, and a calculation can end in one that is up to 0.1 eV per atom above the lowest, with another gap and another ranking of the magnetic orders. In our tests, r²SCAN's volumes for metals with moments on plutonium ran from 6% too small to 10% too large.", "The ground state's moments on plutonium are the spins alone, without the orbital moments that spin–orbit coupling brings. The real moments on plutonium, and their order, may be quite different, and in many such metals they vanish.", "DFT can miss strong correlation in the 5f bands of plutonium, so the real states at the Fermi level may be quite different.", "r²SCAN can give a metal moments that are too large, or that the real one lacks, and can choose the wrong order."], "caution": "Some of these results are doubtful; see the notes after them.", "values": {"band_gap_eV": 0.0}, "structure": {"cell": {"a": 4.026, "c": 19.573}, "sites": [["Th", "3a", 0, 0, 0], ["Pu", "3b", 0, 0, 0.5], ["S", "6c", 0, 0, 0.2476]], "relaxed_in": "r²SCAN", "starting_structure": "a calculated one from the Alexandria database"}, "ground_state": {"method": "r²SCAN", "program": "dft", "energy_above_hull_meV_per_atom": 16, "band_gap_eV": 0.0, "band_gap_with_spin_orbit_eV": 0.0, "magnetic_order": "antiferromagnetic"}, "notes_on_the_results": {"notes": ["HSE06's state is the lower of two that were found with the d or f orbitals filled differently, by 1 meV per atom.", "The remaining notes are on the crystal's structure and ground state.", "The crystal lies 16 meV per atom above another structure of this formula, one built by analogy with a form of ThUS₂, in space group P4/mmm.", "In its magnetic order, a distortion strains the crystal by up to 0.5% and shifts atoms by up to 0.03 Å, which is averaged out in the structure that is given."]}, "run_times": {"this_property": ["HSE06 single point with band energies (16 atoms, 48 k-points, bands at 10 k-points, spin-polarised): 55 min on 16 vCPUs (Intel Xeon).", "HSE06 single point with band energies (16 atoms, 48 k-points, bands at 10 k-points, spin-polarised): 27 min on 32 vCPUs (Intel Xeon).", "PBEsol+U single point, 3 runs (16 atoms, 9 k-points, spin-polarised): 15 s to 3.4 min each on 4 vCPUs (Intel Xeon), summing to 3.9 min.", "PBEsol+U search for the lowest filling of the orbitals (16 atoms, 9 k-points, spin-polarised, light settings): 2.7 min on 4 vCPUs (Intel Xeon).", "HSE06 single point with band energies, with its SCF unconverged, 4 runs (16 atoms, 48 k-points, bands at 10 k-points, spin-polarised): 3.2 to 4.9 min each on 32 vCPUs (Intel Xeon), summing to 17 min.", "Together these used 39 vCPU-hours."]}}